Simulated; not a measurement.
{"title": "AsH₃(g) → AsH₂* + H*, at a threefold atom at the trench's edge and the dimer atom that it bears (bare Ga and bare As) on GaAs(001)-β2(2×4)", "sort": "dissociative adsorption", "process": "epitaxy on GaAs from the vapour, or its doping, pretreatment or contamination", "equation": "AsH₃(g) → AsH₂* + H*", "surface": "GaAs(001)-β2(2×4): two As dimers on top and one in a trench. It is clean. The site is a threefold atom at the trench's edge and the dimer atom that it bears (Ga and As), which are bare. In the equation, * marks a group on the surface.", "molecules": ["arsine"], "series": [{"series": "dissociative adsorption, as the site changes (reaction: AsH₃(g) → AsH₂* + H*; crystal: GaAs; face: (001)-β2(2×4); cover of the other sites: none)", "what_changes": "the site", "here": "at a threefold atom at the trench's edge and the dimer atom that it bears (bare Ga and bare As)"}, {"series": "dissociative adsorption, as the reaction changes (crystal: GaAs; face: (001)-β2(2×4); cover of the other sites: none; at a threefold atom at the trench's edge and the dimer atom that it bears (bare Ga and bare As))", "what_changes": "the reaction", "here": "AsH₃(g) → AsH₂* + H*"}, {"series": "dissociative adsorption, as the crystal changes (reaction: AsH₃(g) → AsH₂* + H*; face: (001)-β2(2×4); cover of the other sites: none; site: a threefold atom at the trench's edge and the dimer atom that it bears)", "what_changes": "the crystal", "here": "GaAs, at a threefold atom at the trench's edge and the dimer atom that it bears (bare Ga and bare As)"}], "method": {"slab": "The slab has 7 atomic layers, and was built at the bulk's r²SCAN+rVV10 lattice constants. Its lowest two layers are held, as is the underside's ending of H on three dangling bonds in four. The top's reconstruction and cover were chosen, and weren't tested against others. For this record DFT relaxed all but the 56 held atoms of the slab's 124 (Ga₄₄As₅₆H₂₄), in a periodic cell of 15.97 by 15.97 Å at 90° (2.55 nm²) that is 22.5 Å high.", "dft": "Plane-wave PAW DFT in our DFT code, with a cutoff of 510 eV (around which the plane waves fade out), the single k-point (0.25, 0.25), Gaussian smearing of 0.02 eV and a dipole correction. Each gas is one molecule in a box, at the same cutoff. Structures were converged on r²SCAN+rVV10's own forces, to 0.03 eV/Å unless a doubt says otherwise, by our optimiser, in which a learned potential only chooses the next point. Each energy is then a single point with a search for lower electronic states, magnetic ones included. The values in HSE06-D3(BJ), rev-vdW-DF2, RPBE and ωB97M-V are such single points on r²SCAN+rVV10's structures, and not those methods' own minima or saddles. RPBE has no dispersion term, so can put a state that dispersion binds, as it does a large adsorbed molecule, far too high.", "search": "Paths were searched with the potential PET-MAD (PET-MAD-S 1.6, learned from r²SCAN without spin), with D3(BJ) added. From 2 choices of reacting atoms it relaxed 108 poses with the bonds half made, tried to climb from 16 of them to saddles, and drove the bonds from 10 other starts, and found 21 paths, repeats included. The choices were of these sorts: AsH₂ goes to the Ga atom and H to the As atom; AsH₂ goes to the As atom and H to the Ga atom. 3 of the lowest paths were then tried in DFT. The record gives one that runs downhill from the gas if there is one, and otherwise the lowest, preferring those without side reactions. Each saddle has a negative curvature in DFT, and was followed down on both sides. A lower path, or another reaction altogether, may exist. Any barrier between the gas and the path's start wasn't searched for in DFT.", "zero_point_terms": "They are harmonic, from the vibrations of 10 atoms at and around the reacting bonds, with all the others held. Each is for r²SCAN+rVV10's own states, and needn't suit a method whose value is between others.", "warnings": "The optimiser's points go through the program's interface for dynamics, which can warn of a trajectory's energy whenever the search jumps to an unrelated structure. A real change of electronic state at a given structure shows against its single point, and is then listed as a doubt."}, "known_errors": ["This sort of step missed our check against measurements. Against 3 measured activation energies of hydrides' and HCl's sticking on Si(001) and Ge(001), with zero-point terms added and the lowest of our mechanisms for each, r²SCAN+rVV10 was off by 0.33 eV on average (98% of their mean size), and too low in each. On the same structures the error was 0.26 eV (77%) in HSE06-D3(BJ), 0.21 eV (62%) in rev-vdW-DF2, 0.19 eV (57%) in RPBE. An apparent activation energy of sticking is only a rough measure of the saddle's energy from the gas.", "In 94 random steps of this kind, a second search with two to four times the tries found a path more than 0.1 eV lower, or one with no barrier, in 6, where barriers averaged 1.0 eV. Six slower ones hadn't ended, and neither search can find a mechanism that wasn't among its routes.", "On our structures, mostly of non-metals, VASP's single points repeated 133 of r²SCAN+rVV10's barriers to 0.008 eV on average (1% of their mean size), and 159 reaction energies to 0.012 eV (1%). A finer k-mesh moved such values by under 0.01 eV on average (under 1%), and by 0.17 eV at most.", "Energies are electronic ones, extrapolated to no smearing, with no zero-point, thermal or entropy terms and no spin–orbit coupling. They hold for this slab and coverage, and the slab's size wasn't varied for this case."], "reacting_bonds": {"site_and_mechanism": "AsH₂ goes to the Ga atom and H to the As atom", "bonds_to_form": ["As125–Ga14", "H126–As4"], "bonds_to_break": ["As125–H126"]}, "outcome": "One saddle was found on the path.", "values": [{"quantity": "barrier", "definition": "The energy of the saddle less that of the path's start.", "eV": {"r²SCAN+rVV10": 1.04, "HSE06-D3(BJ)": 1.12, "rev-vdW-DF2": 1.01, "RPBE": 0.96, "ωB97M-V": 1.37}, "agreement": "The slab's 4 methods with dispersion span 0.36 eV, or 35% of r²SCAN+rVV10's value.", "zero_point_term_to_add_eV": {"r²SCAN+rVV10": -0.09}}, {"quantity": "saddle's energy from the gas", "definition": "The energy of the saddle less that of the reactants apart. It's negative where the saddle lies below the gas's level.", "eV": {"r²SCAN+rVV10": 0.37, "HSE06-D3(BJ)": 0.25, "rev-vdW-DF2": 0.5, "RPBE": 0.92, "ωB97M-V": 0.68}, "agreement": "The slab's 4 methods with dispersion agree on the sign, and span 0.43 eV, or 116% of r²SCAN+rVV10's value. RPBE, without dispersion, has the same sign as r²SCAN+rVV10.", "zero_point_term_to_add_eV": {"r²SCAN+rVV10": -0.04}}, {"quantity": "reverse barrier", "definition": "The energy of the saddle less that of the path's end.", "eV": {"r²SCAN+rVV10": 1.33, "HSE06-D3(BJ)": 1.42, "rev-vdW-DF2": 1.25, "RPBE": 1.21, "ωB97M-V": 1.72}, "agreement": "The slab's 4 methods with dispersion span 0.47 eV, or 35% of r²SCAN+rVV10's value.", "zero_point_term_to_add_eV": {"r²SCAN+rVV10": -0.08}}, {"quantity": "adsorption energy", "definition": "The energy of the path's start less that of the reactants apart. It's negative where the gas binds, before it reacts. Only places near the reacting sites were searched.", "eV": {"r²SCAN+rVV10": -0.68, "HSE06-D3(BJ)": -0.87, "rev-vdW-DF2": -0.52, "RPBE": -0.04, "ωB97M-V": -0.69}, "agreement": "The slab's 4 methods with dispersion agree on the sign, and span 0.35 eV, or 51% of r²SCAN+rVV10's value. RPBE, without dispersion, has the same sign as r²SCAN+rVV10.", "zero_point_term_to_add_eV": {"r²SCAN+rVV10": 0.06}}, {"quantity": "reaction energy", "definition": "The energy of the path's end less that of the reactants apart. It's negative where the step releases energy. The product is the minimum in which this path ends, and may not be the lowest.", "eV": {"r²SCAN+rVV10": -0.96, "HSE06-D3(BJ)": -1.17, "rev-vdW-DF2": -0.75, "RPBE": -0.29, "ωB97M-V": -1.04}, "agreement": "The slab's 4 methods with dispersion agree on the sign, and span 0.42 eV, or 44% of r²SCAN+rVV10's value. RPBE, without dispersion, has the same sign as r²SCAN+rVV10.", "zero_point_term_to_add_eV": {"r²SCAN+rVV10": 0.04}}], "rate_constants": {"about": "log₁₀ of rates in s⁻¹ over one saddle at one site, by harmonic transition-state theory. Each takes its method's energies, and r²SCAN+rVV10's quantum vibrations of the atoms that the zero-point terms cover, with those under 50 cm⁻¹ raised to that. The spread is that of the methods with dispersion. It isn't the whole error, since tunnelling, other paths, anharmonic motion and the other atoms' entropy are left out. None is given where a barrier is too low for the theory, or from a molecule that the method binds by under 3kT. They haven't been checked against measurements, and aren't rates of growth or etching.", "tables": [{"of": "From the gas over the saddle. It's for a free site and an ideal gas at 1 Torr, and holds while adsorbed molecules mostly desorb again. None is given where they would mostly fill the site.", "rates": [{"celsius": 400, "log10_per_second": {"r²SCAN+rVV10": -0.4, "HSE06-D3(BJ)": 0.5, "rev-vdW-DF2": -1.4, "RPBE": -4.6, "ωB97M-V": -2.7}, "spread_in_decades": 3.2}, {"celsius": 550, "log10_per_second": {"r²SCAN+rVV10": 0.2, "HSE06-D3(BJ)": 0.9, "rev-vdW-DF2": -0.6, "RPBE": -3.2, "ωB97M-V": -1.7}, "spread_in_decades": 2.6}, {"celsius": 700, "log10_per_second": {"r²SCAN+rVV10": 0.6, "HSE06-D3(BJ)": 1.2, "rev-vdW-DF2": -0.1, "RPBE": -2.3, "ωB97M-V": -1.0}, "spread_in_decades": 2.2}]}, {"of": "From the path's start over the saddle. The molecule can desorb instead, so this doesn't rank gases by how readily they react.", "rates": [{"celsius": 400, "log10_per_second": {"r²SCAN+rVV10": 5.0, "HSE06-D3(BJ)": 4.5, "rev-vdW-DF2": 5.3, "RPBE": null, "ωB97M-V": 2.6}, "spread_in_decades": 2.7}, {"celsius": 550, "log10_per_second": {"r²SCAN+rVV10": 6.4, "HSE06-D3(BJ)": 5.9, "rev-vdW-DF2": 6.5, "RPBE": null, "ωB97M-V": 4.4}, "spread_in_decades": 2.1}, {"celsius": 700, "log10_per_second": {"r²SCAN+rVV10": 7.3, "HSE06-D3(BJ)": 6.9, "rev-vdW-DF2": 7.4, "RPBE": null, "ωB97M-V": 5.6}, "spread_in_decades": 1.8}]}, {"of": "Backwards from the path's end over the saddle.", "rates": [{"celsius": 400, "log10_per_second": {"r²SCAN+rVV10": 3.4, "HSE06-D3(BJ)": 2.7, "rev-vdW-DF2": 4.0, "RPBE": 4.3, "ωB97M-V": 0.5}, "spread_in_decades": 3.5}, {"celsius": 550, "log10_per_second": {"r²SCAN+rVV10": 5.1, "HSE06-D3(BJ)": 4.6, "rev-vdW-DF2": 5.6, "RPBE": 5.9, "ωB97M-V": 2.7}, "spread_in_decades": 2.9}, {"celsius": 700, "log10_per_second": {"r²SCAN+rVV10": 6.4, "HSE06-D3(BJ)": 5.9, "rev-vdW-DF2": 6.8, "RPBE": 7.0, "ωB97M-V": 4.3}, "spread_in_decades": 2.5}]}]}, "states": {"about": "All of these are r²SCAN+rVV10's, unless a key names another method. An atom's number is its place in the cell, and a bonded neighbour is any atom within about 1.3 times the sum of the covalent radii, which at a saddle can be a mere contact. Energies count from the surface before the step, with any arriving gas far away. An imaginary wavenumber is from DFT's curvature along a direction that the optimiser's model gave, so its size is a lower limit. Stiff vibrations are the harmonic ones above 1300 cm⁻¹, of the atoms around the reacting bonds alone. Bader's charges are left out where their basins were doubtful, and on a slab with covalent bonds between like atoms, where their signs can mislead. Löwdin's are on another scale, and are too positive by the electrons that their orbitals miss, as their mean shows. A slab's gap and edges are those of the whole thin slab at its k-points, surface states and underside included, so they aren't the material's own. Those points omit Γ, so they can overstate even the slab's gap, and serve only to compare states. Where a molecule has no bound empty level, its LUMO is a state of its box. The dipole is the whole cell's, and is positive where its positive end is on top.", "in_order": [{"state": "the surface before the step", "is": "a minimum", "bonded_neighbours_Å": {"As4": "Ga14 2.39, Ga13 2.52, As6 2.51", "Ga14": "As4 2.39, As31 2.41, As27 2.46"}, "loewdin_charges_e": {"As4": -0.03, "Ga14": 0.23, "mean of all atoms": 0.03}, "gap_eV": {"r²SCAN+rVV10": 1.57, "HSE06-D3(BJ)": 2.01}, "band_edges_from_the_vacuum_eV": {"r²SCAN+rVV10": {"highest_filled": -5.35, "lowest_empty": -3.77}, "HSE06-D3(BJ)": {"highest_filled": -5.56, "lowest_empty": -3.55}}, "dipole_e_Å": -0.84}, {"state": "the arriving gas", "is": "a molecule of AsH₃", "lengths_Å": {"As125–H126": 1.52}, "stiff_vibrations_per_cm": [2189, 2204, 2204], "bonded_neighbours_Å": {"As125": "H128 1.52, H127 1.52, H126 1.52", "H126": "As125 1.52"}, "loewdin_charges_e": {"As125": 0.09, "H126": 0.03, "mean of all atoms": 0.04}, "homo_lumo_gap_eV": {"r²SCAN+rVV10": 6.79, "HSE06-D3(BJ)": 6.85}}, {"state": "the path's start", "is": "a minimum", "energy_eV": -0.68, "lengths_Å": {"As125–Ga14": 2.64, "H126–As4": 4.44, "As125–H126": 1.5}, "stiff_vibrations_per_cm": [2230, 2260, 2265], "bonded_neighbours_Å": {"As4": "Ga14 2.43, Ga13 2.50, As6 2.51", "Ga14": "As4 2.43, As31 2.43, As27 2.49, As125 2.64", "As125": "H128 1.50, H127 1.50, H126 1.50, Ga14 2.64", "H126": "As125 1.50"}, "loewdin_charges_e": {"As4": -0.07, "Ga14": 0.09, "As125": 0.34, "H126": 0.06, "mean of all atoms": 0.03}, "gap_eV": {"r²SCAN+rVV10": 1.6, "HSE06-D3(BJ)": 2.03}, "dipole_e_Å": -0.6}, {"state": "the saddle", "is": "a saddle", "energy_eV": 0.37, "lengths_Å": {"As125–Ga14": 2.49, "H126–As4": 1.86, "As125–H126": 1.79}, "angles_deg": {"H126–As125–Ga14": 78, "As125–H126–As4": 122}, "imaginary_wavenumber_per_cm": 853, "stiff_vibrations_per_cm": [2103, 2238], "bonded_neighbours_Å": {"As4": "H126 1.86, Ga14 2.48, Ga13 2.53, As6 2.49", "Ga14": "As31 2.41, As27 2.47, As4 2.48, As125 2.49", "As125": "H127 1.51, H128 1.52, H126 1.79, Ga14 2.49", "H126": "As125 1.79, As4 1.86"}, "loewdin_charges_e": {"As4": -0.03, "Ga14": 0.08, "As125": 0.13, "H126": 0.07, "mean of all atoms": 0.03}, "gap_eV": {"r²SCAN+rVV10": 1.58, "HSE06-D3(BJ)": 2.02}, "dipole_e_Å": -0.65}, {"state": "the path's end", "is": "a minimum", "energy_eV": -0.96, "lengths_Å": {"As125–Ga14": 2.43, "H126–As4": 1.51, "As125–H126": 4.19}, "stiff_vibrations_per_cm": [2150, 2161, 2189], "bonded_neighbours_Å": {"As4": "H126 1.51, As6 2.48, Ga14 2.50, Ga13 2.51", "Ga14": "As125 2.43, As31 2.46, As27 2.50, As4 2.50", "As125": "H128 1.52, H127 1.52, Ga14 2.43", "H126": "As4 1.51"}, "loewdin_charges_e": {"As4": 0.16, "Ga14": 0.11, "As125": 0.0, "H126": 0.05, "mean of all atoms": 0.03}, "gap_eV": {"r²SCAN+rVV10": 1.56, "HSE06-D3(BJ)": 2.0}, "dipole_e_Å": -0.69}]}, "structures": {"about": "Positions in Å of the reacting groups and the atoms that hold them, with the vacuum along +z. The slab is periodic in its plane, so two bonded atoms may be printed a cell apart. The minima and saddles are r²SCAN+rVV10's.", "the path's start": "As4 8.04 6.71 15.61; As6 8.04 9.22 15.62; Ga13 6.10 6.19 14.12; Ga14 9.70 6.15 13.92; As27 10.07 3.98 12.76; As31 10.13 7.99 12.41; As125 11.99 6.17 15.22; H126 12.14 5.16 16.32; H127 12.39 7.40 15.99; H128 13.29 5.92 14.51", "the saddle": "As4 7.99 6.78 15.45; As6 8.03 9.27 15.61; Ga13 5.96 6.16 14.09; Ga14 9.84 6.14 13.93; As27 10.08 3.98 12.75; As31 10.16 8.00 12.41; As125 11.07 6.25 16.09; H126 9.37 6.33 16.62; H127 11.37 7.73 16.19; H128 12.44 5.74 16.51", "the path's end": "As4 8.04 6.84 15.20; As6 8.03 9.29 15.59; Ga13 5.93 6.17 14.03; Ga14 10.17 6.11 14.10; As27 10.07 3.99 12.77; As31 10.14 7.94 12.45; As125 12.06 6.03 15.61; H126 8.02 6.39 16.65; H127 12.03 7.55 15.76; H128 13.01 6.13 14.43"}, "run_times": ["relaxations with the learned potential PET-MAD and D3(BJ) (124 atoms): 31 s on 8 vCPUs (AMD EPYC).", "search for the step's paths with the learned potential PET-MAD and D3(BJ) (128 atoms): 840 s on 16 vCPUs (AMD EPYC).", "r²SCAN+rVV10 relaxation in our DFT code, with the learned potential PET-MAD choosing the steps, 4 runs (124 to 128 atoms): 63 to 203 s each on 16 vCPUs (AMD EPYC).", "r²SCAN+rVV10 single point in our DFT code, with a search for lower electronic states, 7 runs (124 to 128 atoms): 161 to 617 s each on 16 vCPUs (AMD EPYC, Intel Xeon).", "r²SCAN+rVV10 relaxation of a molecule in our DFT code, with the learned potential PET-MAD choosing the steps (4 atoms): 14 s on 8 vCPUs (AMD EPYC).", "r²SCAN+rVV10 single point of a molecule in our DFT code, with a search for lower electronic states (4 atoms): 15 s on 8 vCPUs (AMD EPYC).", "r²SCAN+rVV10 search for saddles and their ends in our DFT code, with the learned potential PET-MAD choosing the steps (128 atoms): 1,664 s on 16 vCPUs (AMD EPYC).", "rev-vdW-DF2 single point of a molecule in our DFT code, with a search for lower electronic states (4 atoms): 11 s on 8 vCPUs (AMD EPYC).", "RPBE single point of a molecule in our DFT code, with a search for lower electronic states (4 atoms): 7 s on 8 vCPUs (AMD EPYC).", "HSE06-D3(BJ) single point of a molecule in our DFT code, with a search for lower electronic states (4 atoms): 12 s on 8 vCPUs (AMD EPYC).", "ωB97M-V single point of a molecule in our DFT code, with a search for lower electronic states (4 atoms): 36 s on 8 vCPUs (AMD EPYC).", "rev-vdW-DF2 single point in our DFT code, with a search for lower electronic states (124 atoms): 110 s on 16 vCPUs (AMD EPYC).", "RPBE single point in our DFT code, with a search for lower electronic states (124 atoms): 95 s on 16 vCPUs (AMD EPYC).", "HSE06-D3(BJ) single point in our DFT code, with a search for lower electronic states (124 atoms): 34 s on one H100.", "ωB97M-V single point in our DFT code, with a search for lower electronic states (124 atoms): 90 s on one H200.", "rev-vdW-DF2 single points on 3 structures in our DFT code, with a search for lower electronic states (128 atoms): 983 s on 16 vCPUs (Intel Xeon).", "RPBE single points on 3 structures in our DFT code, with a search for lower electronic states (128 atoms): 423 s on 16 vCPUs (AMD EPYC).", "HSE06-D3(BJ) single points on 3 structures in our DFT code, with a search for lower electronic states (128 atoms): 3,571 s on 16 vCPUs (AMD EPYC).", "a run of our DFT code that needed more memory (128 atoms): 978 s on 16 vCPUs (AMD EPYC).", "ωB97M-V single points on 3 structures in our DFT code, with a search for lower electronic states (128 atoms): 277 s on one H100.", "r²SCAN+rVV10 force constants by finite differences in our DFT code, 4 runs (124 to 128 atoms): 1,435 to 5,441 s each on 16 vCPUs (AMD EPYC, Intel Xeon).", "r²SCAN+rVV10 force constants by finite differences in our DFT code (4 atoms): 38 s on 8 vCPUs (AMD EPYC)."]}